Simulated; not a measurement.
{"series": "on several surfaces: GeF₄ binds at X–H and loses F as HF", "what_changes": "the surface", "about": "These values are gathered from the members' own records, and the series may have further members that aren't given here. A pair of members is compared in the methods that have both. The methods disagree on it if two put it in opposite orders, each by more than any stated margin, and it's otherwise too close to tell if one is within that margin. Signs are counted likewise. A percentage is null where the mean size is within the margin. Agreement between methods doesn't show that they're right.", "quantities": [{"quantity": "the barrier from the lowest earlier minimum on the surface to the saddle, in eV", "methods_and_checks": [{"for": ["hydroxylated monoclinic HfO₂(-111), with 2.3 terminal OH and 2.3 bridging OH per nm²", "hydroxylated α-Al₂O₃(0001), with 15.3 bridging OH per nm²"], "about": "Plane-wave PAW DFT on slabs in VASP 6.6.1, with no zero-point terms. A learned potential proposed the structures, r²SCAN+rVV10 converged them, and any other method is a single point on those. This sort of step missed our check against measurements. Against 4 measured apparent activation energies, of silanes with silica's OH and of water with Al–CH₃, with zero-point terms added, r²SCAN+rVV10 was off by 0.27 eV on average (31% of their mean size), and too low in 2. On the same structures the error was 0.26 eV (30%) in HSE06-D3(BJ), 0.28 eV (33%) in rev-vdW-DF2, 0.48 eV (56%) in RPBE. Of 5 differences over 0.3 eV between those cases, r²SCAN+rVV10 had the right sign in 3, and was off by 0.45 eV (55%) on average. One reference was measured in supercritical CO₂, and one is our slope through two measured rates. No barrier of a metal precursor, or on a nitride, was checked. As a rough test of energies, one molecule's ligand exchanges in r²SCAN+rVV10 released this share of a whole cycle's measured heat, which includes the film's condensation: 72% for Al₂O₃. These checks, and any counts of repeated searches, are from calculations in our DFT code, another code. On our DFT code's structures for 81 cases, VASP's barriers and energies differed from that code's by a mean 0.016 eV in r²SCAN+rVV10 (1.4% of their mean size), by 0.009 eV or less in HSE06-D3(BJ) and RPBE (under 1%), and by 0.031 eV in rev-vdW-DF2 (3%). In the 38 quickest of 64 cases that were repeated whole, r²SCAN+rVV10's values differed by a median 0.013 eV (1%). But three of those searches ended with another path or site, and had values up to fourfold, or 1.5 eV, apart. RPBE has no dispersion term, so can put a state that dispersion binds, as it does a large adsorbed molecule, far too high. The methods' agreement is therefore also counted without it."}, {"for": ["α-cristobalite SiO₂(101) with 4.9 single silanols per nm²", "β-Si₃N₄(0001) with 6.0 NH₂ and 6.0 NH per nm²"], "about": "Plane-wave PAW DFT on slabs in VASP 6.6.1, with no zero-point terms. A learned potential proposed the structures, r²SCAN+rVV10 converged them, and any other method is a single point on those. This sort of step missed our check against measurements. Against 4 measured apparent activation energies, of silanes with silica's OH and of water with Al–CH₃, with zero-point terms added, r²SCAN+rVV10 was off by 0.27 eV on average (31% of their mean size), and too low in 2. On the same structures the error was 0.26 eV (30%) in HSE06-D3(BJ), 0.28 eV (33%) in rev-vdW-DF2, 0.48 eV (56%) in RPBE. Of 5 differences over 0.3 eV between those cases, r²SCAN+rVV10 had the right sign in 3, and was off by 0.45 eV (55%) on average. One reference was measured in supercritical CO₂, and one is our slope through two measured rates. No barrier of a metal precursor, or on a nitride, was checked. As a rough test of energies, one molecule's ligand exchanges in r²SCAN+rVV10 released this share of a whole cycle's measured heat, which includes the film's condensation: 72% for Al₂O₃. These checks, and any counts of repeated searches, are from calculations in our DFT code, another code. On our DFT code's structures for 81 cases, VASP's barriers and energies differed from that code's by a mean 0.016 eV in r²SCAN+rVV10 (1.4% of their mean size), by 0.009 eV or less in HSE06-D3(BJ) and RPBE (under 1%), and by 0.031 eV in rev-vdW-DF2 (3%). In the 38 quickest of 64 cases that were repeated whole, r²SCAN+rVV10's values differed by a median 0.013 eV (1%). But three of those searches ended with another path or site, and had values up to fourfold, or 1.5 eV, apart. RPBE has no dispersion term, so can put a state that dispersion binds, as it does a large adsorbed molecule, far too high. The methods' agreement is therefore also counted without it. A value “on a cluster” is a hybrid's on the slab, corrected to the named method on a cluster that is cut from it, and so isn't independent of that hybrid's."}], "members": [{"member": "hydroxylated monoclinic HfO₂(-111), with 2.3 terminal OH and 2.3 bridging OH per nm²", "note": "Its own record lists a doubt.", "r²SCAN+rVV10": 1.23, "HSE06-D3(BJ)": 1.02, "rev-vdW-DF2": 1.0, "RPBE": 0.74}, {"member": "hydroxylated α-Al₂O₃(0001), with 15.3 bridging OH per nm²", "note": "Its own record lists a doubt. Its largest rise ends at a product far above its lowest. Its barrier is out of a deeper well, in which a bond has already changed.", "r²SCAN+rVV10": 0.54, "HSE06-D3(BJ)": 0.45, "rev-vdW-DF2": 0.49, "RPBE": 0.33}, {"member": "α-cristobalite SiO₂(101) with 4.9 single silanols per nm²", "note": "Only a part of the step has a saddle."}, {"member": "β-Si₃N₄(0001) with 6.0 NH₂ and 6.0 NH per nm²", "r²SCAN+rVV10": 1.03, "CCSD(T) on a cluster": 1.04, "HSE06-D3(BJ)": 0.97, "rev-vdW-DF2": 0.91, "RPBE": 0.85, "ωB97M-V on a cluster": 1.05}], "agreement": {"margin": 0.03, "all methods but RPBE and CCSD(T) on a cluster and ωB97M-V on a cluster": {"on_each_member's_sign": {"agree": 3, "disagree": 0}, "on_each_pair's_order": {"agree": 3, "disagree": 0}}, "all methods": {"on_each_member's_sign": {"agree": 3, "disagree": 0}, "on_each_pair's_order": {"agree": 2, "disagree": 1}}, "HSE06-D3(BJ) against r²SCAN+rVV10": {"on_each_member's_sign": {"agree": 3, "disagree": 0}, "on_each_pair's_order": {"agree": 3, "disagree": 0}, "mean_difference": -0.12, "mean_absolute_difference_as_percent_of_the_mean_size": 12.9, "mean_absolute_difference_in_changes_between_members_as_percent_of_their_mean_size": 21.7}, "rev-vdW-DF2 against r²SCAN+rVV10": {"on_each_member's_sign": {"agree": 3, "disagree": 0}, "on_each_pair's_order": {"agree": 3, "disagree": 0}, "mean_difference": -0.133, "mean_absolute_difference_as_percent_of_the_mean_size": 14.3, "mean_absolute_difference_in_changes_between_members_as_percent_of_their_mean_size": 26.1}, "RPBE against r²SCAN+rVV10": {"on_each_member's_sign": {"agree": 3, "disagree": 0}, "on_each_pair's_order": {"agree": 2, "disagree": 1}, "mean_difference": -0.293, "mean_absolute_difference_as_percent_of_the_mean_size": 31.4, "mean_absolute_difference_in_changes_between_members_as_percent_of_their_mean_size": 44.9}}}, {"quantity": "the largest rise on the whole way from the reactants to the products, any desorption included, in eV", "methods_and_checks": [{"for": ["hydroxylated monoclinic HfO₂(-111), with 2.3 terminal OH and 2.3 bridging OH per nm²", "hydroxylated α-Al₂O₃(0001), with 15.3 bridging OH per nm²"], "about": "Plane-wave PAW DFT on slabs in VASP 6.6.1, with no zero-point terms. A learned potential proposed the structures, r²SCAN+rVV10 converged them, and any other method is a single point on those. This sort of step missed our check against measurements. Against 4 measured apparent activation energies, of silanes with silica's OH and of water with Al–CH₃, with zero-point terms added, r²SCAN+rVV10 was off by 0.27 eV on average (31% of their mean size), and too low in 2. On the same structures the error was 0.26 eV (30%) in HSE06-D3(BJ), 0.28 eV (33%) in rev-vdW-DF2, 0.48 eV (56%) in RPBE. Of 5 differences over 0.3 eV between those cases, r²SCAN+rVV10 had the right sign in 3, and was off by 0.45 eV (55%) on average. One reference was measured in supercritical CO₂, and one is our slope through two measured rates. No barrier of a metal precursor, or on a nitride, was checked. As a rough test of energies, one molecule's ligand exchanges in r²SCAN+rVV10 released this share of a whole cycle's measured heat, which includes the film's condensation: 72% for Al₂O₃. These checks, and any counts of repeated searches, are from calculations in our DFT code, another code. On our DFT code's structures for 81 cases, VASP's barriers and energies differed from that code's by a mean 0.016 eV in r²SCAN+rVV10 (1.4% of their mean size), by 0.009 eV or less in HSE06-D3(BJ) and RPBE (under 1%), and by 0.031 eV in rev-vdW-DF2 (3%). In the 38 quickest of 64 cases that were repeated whole, r²SCAN+rVV10's values differed by a median 0.013 eV (1%). But three of those searches ended with another path or site, and had values up to fourfold, or 1.5 eV, apart. RPBE has no dispersion term, so can put a state that dispersion binds, as it does a large adsorbed molecule, far too high. The methods' agreement is therefore also counted without it."}, {"for": ["α-cristobalite SiO₂(101) with 4.9 single silanols per nm²", "β-Si₃N₄(0001) with 6.0 NH₂ and 6.0 NH per nm²"], "about": "Plane-wave PAW DFT on slabs in VASP 6.6.1, with no zero-point terms. A learned potential proposed the structures, r²SCAN+rVV10 converged them, and any other method is a single point on those. This sort of step missed our check against measurements. Against 4 measured apparent activation energies, of silanes with silica's OH and of water with Al–CH₃, with zero-point terms added, r²SCAN+rVV10 was off by 0.27 eV on average (31% of their mean size), and too low in 2. On the same structures the error was 0.26 eV (30%) in HSE06-D3(BJ), 0.28 eV (33%) in rev-vdW-DF2, 0.48 eV (56%) in RPBE. Of 5 differences over 0.3 eV between those cases, r²SCAN+rVV10 had the right sign in 3, and was off by 0.45 eV (55%) on average. One reference was measured in supercritical CO₂, and one is our slope through two measured rates. No barrier of a metal precursor, or on a nitride, was checked. As a rough test of energies, one molecule's ligand exchanges in r²SCAN+rVV10 released this share of a whole cycle's measured heat, which includes the film's condensation: 72% for Al₂O₃. These checks, and any counts of repeated searches, are from calculations in our DFT code, another code. On our DFT code's structures for 81 cases, VASP's barriers and energies differed from that code's by a mean 0.016 eV in r²SCAN+rVV10 (1.4% of their mean size), by 0.009 eV or less in HSE06-D3(BJ) and RPBE (under 1%), and by 0.031 eV in rev-vdW-DF2 (3%). In the 38 quickest of 64 cases that were repeated whole, r²SCAN+rVV10's values differed by a median 0.013 eV (1%). But three of those searches ended with another path or site, and had values up to fourfold, or 1.5 eV, apart. RPBE has no dispersion term, so can put a state that dispersion binds, as it does a large adsorbed molecule, far too high. The methods' agreement is therefore also counted without it. A value “on a cluster” is a hybrid's on the slab, corrected to the named method on a cluster that is cut from it, and so isn't independent of that hybrid's."}], "members": [{"member": "hydroxylated monoclinic HfO₂(-111), with 2.3 terminal OH and 2.3 bridging OH per nm²", "note": "Its own record lists a doubt.", "r²SCAN+rVV10": 1.36, "HSE06-D3(BJ)": 1.02, "rev-vdW-DF2": 1.07, "RPBE": 0.74}, {"member": "hydroxylated α-Al₂O₃(0001), with 15.3 bridging OH per nm²", "note": "Its own record lists a doubt. Its largest rise ends at a product far above its lowest. Its barrier is out of a deeper well, in which a bond has already changed.", "r²SCAN+rVV10": 1.21, "HSE06-D3(BJ)": 0.99, "rev-vdW-DF2": 1.07, "RPBE": 0.48}, {"member": "α-cristobalite SiO₂(101) with 4.9 single silanols per nm²", "r²SCAN+rVV10": 0.63, "CCSD(T) on a cluster": 0.57, "HSE06-D3(BJ)": 0.52, "rev-vdW-DF2": 0.52, "RPBE": 0.8, "ωB97M-V on a cluster": 0.56}, {"member": "β-Si₃N₄(0001) with 6.0 NH₂ and 6.0 NH per nm²", "r²SCAN+rVV10": 1.21, "CCSD(T) on a cluster": 1.04, "HSE06-D3(BJ)": 0.97, "rev-vdW-DF2": 0.99, "RPBE": 0.85, "ωB97M-V on a cluster": 1.05}], "agreement": {"margin": 0.03, "all methods but RPBE and CCSD(T) on a cluster and ωB97M-V on a cluster": {"on_each_member's_sign": {"agree": 4, "disagree": 0}, "on_each_pair's_order": {"agree": 4, "disagree": 0, "too_close_to_tell": 2}}, "all methods": {"on_each_member's_sign": {"agree": 4, "disagree": 0}, "on_each_pair's_order": {"agree": 1, "disagree": 4, "too_close_to_tell": 1}}, "HSE06-D3(BJ) against r²SCAN+rVV10": {"on_each_member's_sign": {"agree": 4, "disagree": 0}, "on_each_pair's_order": {"agree": 4, "disagree": 0, "too_close_to_tell": 2}, "mean_difference": -0.228, "mean_absolute_difference_as_percent_of_the_mean_size": 20.6, "mean_absolute_difference_in_changes_between_members_as_percent_of_their_mean_size": 32.4}, "rev-vdW-DF2 against r²SCAN+rVV10": {"on_each_member's_sign": {"agree": 4, "disagree": 0}, "on_each_pair's_order": {"agree": 4, "disagree": 0, "too_close_to_tell": 2}, "mean_difference": -0.19, "mean_absolute_difference_as_percent_of_the_mean_size": 17.2, "mean_absolute_difference_in_changes_between_members_as_percent_of_their_mean_size": 28.3}, "RPBE against r²SCAN+rVV10": {"on_each_member's_sign": {"agree": 4, "disagree": 0}, "on_each_pair's_order": {"agree": 2, "disagree": 3, "too_close_to_tell": 1}, "mean_difference": -0.385, "mean_absolute_difference_as_percent_of_the_mean_size": 42.6, "mean_absolute_difference_in_changes_between_members_as_percent_of_their_mean_size": 135.2}, "CCSD(T) on a cluster against r²SCAN+rVV10": {"on_each_member's_sign": {"agree": 2, "disagree": 0}, "on_each_pair's_order": {"agree": 1, "disagree": 0}, "mean_difference": -0.115, "mean_absolute_difference_as_percent_of_the_mean_size": 12.5, "mean_absolute_difference_in_changes_between_members_as_percent_of_their_mean_size": 19.0}, "ωB97M-V on a cluster against r²SCAN+rVV10": {"on_each_member's_sign": {"agree": 2, "disagree": 0}, "on_each_pair's_order": {"agree": 1, "disagree": 0}, "mean_difference": -0.115, "mean_absolute_difference_as_percent_of_the_mean_size": 12.5, "mean_absolute_difference_in_changes_between_members_as_percent_of_their_mean_size": 15.5}}}, {"quantity": "the saddle's energy from the gas, in eV", "methods_and_checks": [{"for": ["hydroxylated monoclinic HfO₂(-111), with 2.3 terminal OH and 2.3 bridging OH per nm²", "hydroxylated α-Al₂O₃(0001), with 15.3 bridging OH per nm²"], "about": "Plane-wave PAW DFT on slabs in VASP 6.6.1, with no zero-point terms. A learned potential proposed the structures, r²SCAN+rVV10 converged them, and any other method is a single point on those. This sort of step missed our check against measurements. Against 4 measured apparent activation energies, of silanes with silica's OH and of water with Al–CH₃, with zero-point terms added, r²SCAN+rVV10 was off by 0.27 eV on average (31% of their mean size), and too low in 2. On the same structures the error was 0.26 eV (30%) in HSE06-D3(BJ), 0.28 eV (33%) in rev-vdW-DF2, 0.48 eV (56%) in RPBE. Of 5 differences over 0.3 eV between those cases, r²SCAN+rVV10 had the right sign in 3, and was off by 0.45 eV (55%) on average. One reference was measured in supercritical CO₂, and one is our slope through two measured rates. No barrier of a metal precursor, or on a nitride, was checked. As a rough test of energies, one molecule's ligand exchanges in r²SCAN+rVV10 released this share of a whole cycle's measured heat, which includes the film's condensation: 72% for Al₂O₃. These checks, and any counts of repeated searches, are from calculations in our DFT code, another code. On our DFT code's structures for 81 cases, VASP's barriers and energies differed from that code's by a mean 0.016 eV in r²SCAN+rVV10 (1.4% of their mean size), by 0.009 eV or less in HSE06-D3(BJ) and RPBE (under 1%), and by 0.031 eV in rev-vdW-DF2 (3%). In the 38 quickest of 64 cases that were repeated whole, r²SCAN+rVV10's values differed by a median 0.013 eV (1%). But three of those searches ended with another path or site, and had values up to fourfold, or 1.5 eV, apart. RPBE has no dispersion term, so can put a state that dispersion binds, as it does a large adsorbed molecule, far too high. The methods' agreement is therefore also counted without it."}, {"for": ["α-cristobalite SiO₂(101) with 4.9 single silanols per nm²", "β-Si₃N₄(0001) with 6.0 NH₂ and 6.0 NH per nm²"], "about": "Plane-wave PAW DFT on slabs in VASP 6.6.1, with no zero-point terms. A learned potential proposed the structures, r²SCAN+rVV10 converged them, and any other method is a single point on those. This sort of step missed our check against measurements. Against 4 measured apparent activation energies, of silanes with silica's OH and of water with Al–CH₃, with zero-point terms added, r²SCAN+rVV10 was off by 0.27 eV on average (31% of their mean size), and too low in 2. On the same structures the error was 0.26 eV (30%) in HSE06-D3(BJ), 0.28 eV (33%) in rev-vdW-DF2, 0.48 eV (56%) in RPBE. Of 5 differences over 0.3 eV between those cases, r²SCAN+rVV10 had the right sign in 3, and was off by 0.45 eV (55%) on average. One reference was measured in supercritical CO₂, and one is our slope through two measured rates. No barrier of a metal precursor, or on a nitride, was checked. As a rough test of energies, one molecule's ligand exchanges in r²SCAN+rVV10 released this share of a whole cycle's measured heat, which includes the film's condensation: 72% for Al₂O₃. These checks, and any counts of repeated searches, are from calculations in our DFT code, another code. On our DFT code's structures for 81 cases, VASP's barriers and energies differed from that code's by a mean 0.016 eV in r²SCAN+rVV10 (1.4% of their mean size), by 0.009 eV or less in HSE06-D3(BJ) and RPBE (under 1%), and by 0.031 eV in rev-vdW-DF2 (3%). In the 38 quickest of 64 cases that were repeated whole, r²SCAN+rVV10's values differed by a median 0.013 eV (1%). But three of those searches ended with another path or site, and had values up to fourfold, or 1.5 eV, apart. RPBE has no dispersion term, so can put a state that dispersion binds, as it does a large adsorbed molecule, far too high. The methods' agreement is therefore also counted without it. A value “on a cluster” is a hybrid's on the slab, corrected to the named method on a cluster that is cut from it, and so isn't independent of that hybrid's."}], "members": [{"member": "hydroxylated monoclinic HfO₂(-111), with 2.3 terminal OH and 2.3 bridging OH per nm²", "note": "Its own record lists a doubt.", "r²SCAN+rVV10": -2.04, "HSE06-D3(BJ)": -1.83, "rev-vdW-DF2": -1.59, "RPBE": -0.26}, {"member": "hydroxylated α-Al₂O₃(0001), with 15.3 bridging OH per nm²", "note": "Its own record lists a doubt. Its largest rise ends at a product far above its lowest. Its barrier is out of a deeper well, in which a bond has already changed.", "r²SCAN+rVV10": -1.14, "HSE06-D3(BJ)": -1.05, "rev-vdW-DF2": -0.93, "RPBE": 0.11}, {"member": "α-cristobalite SiO₂(101) with 4.9 single silanols per nm²", "note": "Only a part of the step has a saddle."}, {"member": "β-Si₃N₄(0001) with 6.0 NH₂ and 6.0 NH per nm²", "r²SCAN+rVV10": -0.55, "CCSD(T) on a cluster": -0.28, "HSE06-D3(BJ)": -0.46, "rev-vdW-DF2": -0.44, "RPBE": 0.39, "ωB97M-V on a cluster": -0.38}], "agreement": {"margin": 0.03, "all methods but RPBE and CCSD(T) on a cluster and ωB97M-V on a cluster": {"on_each_member's_sign": {"agree": 3, "disagree": 0}, "on_each_pair's_order": {"agree": 3, "disagree": 0}}, "all methods": {"on_each_member's_sign": {"agree": 1, "disagree": 2}, "on_each_pair's_order": {"agree": 3, "disagree": 0}}, "HSE06-D3(BJ) against r²SCAN+rVV10": {"on_each_member's_sign": {"agree": 3, "disagree": 0}, "on_each_pair's_order": {"agree": 3, "disagree": 0}, "mean_difference": 0.13, "mean_absolute_difference_as_percent_of_the_mean_size": 10.5, "mean_absolute_difference_in_changes_between_members_as_percent_of_their_mean_size": 8.1}, "rev-vdW-DF2 against r²SCAN+rVV10": {"on_each_member's_sign": {"agree": 3, "disagree": 0}, "on_each_pair's_order": {"agree": 3, "disagree": 0}, "mean_difference": 0.257, "mean_absolute_difference_as_percent_of_the_mean_size": 20.6, "mean_absolute_difference_in_changes_between_members_as_percent_of_their_mean_size": 22.8}, "RPBE against r²SCAN+rVV10": {"on_each_member's_sign": {"agree": 1, "disagree": 2}, "on_each_pair's_order": {"agree": 3, "disagree": 0}, "mean_difference": 1.32, "mean_absolute_difference_as_percent_of_the_mean_size": 106.4, "mean_absolute_difference_in_changes_between_members_as_percent_of_their_mean_size": 56.4}}}, {"quantity": "the adsorption energy, in eV", "methods_and_checks": [{"for": ["hydroxylated monoclinic HfO₂(-111), with 2.3 terminal OH and 2.3 bridging OH per nm²", "hydroxylated α-Al₂O₃(0001), with 15.3 bridging OH per nm²"], "about": "Plane-wave PAW DFT on slabs in VASP 6.6.1, with no zero-point terms. A learned potential proposed the structures, r²SCAN+rVV10 converged them, and any other method is a single point on those. This sort of step missed our check against measurements. Against 4 measured apparent activation energies, of silanes with silica's OH and of water with Al–CH₃, with zero-point terms added, r²SCAN+rVV10 was off by 0.27 eV on average (31% of their mean size), and too low in 2. On the same structures the error was 0.26 eV (30%) in HSE06-D3(BJ), 0.28 eV (33%) in rev-vdW-DF2, 0.48 eV (56%) in RPBE. Of 5 differences over 0.3 eV between those cases, r²SCAN+rVV10 had the right sign in 3, and was off by 0.45 eV (55%) on average. One reference was measured in supercritical CO₂, and one is our slope through two measured rates. No barrier of a metal precursor, or on a nitride, was checked. As a rough test of energies, one molecule's ligand exchanges in r²SCAN+rVV10 released this share of a whole cycle's measured heat, which includes the film's condensation: 72% for Al₂O₃. These checks, and any counts of repeated searches, are from calculations in our DFT code, another code. On our DFT code's structures for 81 cases, VASP's barriers and energies differed from that code's by a mean 0.016 eV in r²SCAN+rVV10 (1.4% of their mean size), by 0.009 eV or less in HSE06-D3(BJ) and RPBE (under 1%), and by 0.031 eV in rev-vdW-DF2 (3%). In the 38 quickest of 64 cases that were repeated whole, r²SCAN+rVV10's values differed by a median 0.013 eV (1%). But three of those searches ended with another path or site, and had values up to fourfold, or 1.5 eV, apart. RPBE has no dispersion term, so can put a state that dispersion binds, as it does a large adsorbed molecule, far too high. The methods' agreement is therefore also counted without it."}, {"for": ["α-cristobalite SiO₂(101) with 4.9 single silanols per nm²", "β-Si₃N₄(0001) with 6.0 NH₂ and 6.0 NH per nm²"], "about": "Plane-wave PAW DFT on slabs in VASP 6.6.1, with no zero-point terms. A learned potential proposed the structures, r²SCAN+rVV10 converged them, and any other method is a single point on those. This sort of step missed our check against measurements. Against 4 measured apparent activation energies, of silanes with silica's OH and of water with Al–CH₃, with zero-point terms added, r²SCAN+rVV10 was off by 0.27 eV on average (31% of their mean size), and too low in 2. On the same structures the error was 0.26 eV (30%) in HSE06-D3(BJ), 0.28 eV (33%) in rev-vdW-DF2, 0.48 eV (56%) in RPBE. Of 5 differences over 0.3 eV between those cases, r²SCAN+rVV10 had the right sign in 3, and was off by 0.45 eV (55%) on average. One reference was measured in supercritical CO₂, and one is our slope through two measured rates. No barrier of a metal precursor, or on a nitride, was checked. As a rough test of energies, one molecule's ligand exchanges in r²SCAN+rVV10 released this share of a whole cycle's measured heat, which includes the film's condensation: 72% for Al₂O₃. These checks, and any counts of repeated searches, are from calculations in our DFT code, another code. On our DFT code's structures for 81 cases, VASP's barriers and energies differed from that code's by a mean 0.016 eV in r²SCAN+rVV10 (1.4% of their mean size), by 0.009 eV or less in HSE06-D3(BJ) and RPBE (under 1%), and by 0.031 eV in rev-vdW-DF2 (3%). In the 38 quickest of 64 cases that were repeated whole, r²SCAN+rVV10's values differed by a median 0.013 eV (1%). But three of those searches ended with another path or site, and had values up to fourfold, or 1.5 eV, apart. RPBE has no dispersion term, so can put a state that dispersion binds, as it does a large adsorbed molecule, far too high. The methods' agreement is therefore also counted without it. A value “on a cluster” is a hybrid's on the slab, corrected to the named method on a cluster that is cut from it, and so isn't independent of that hybrid's."}], "members": [{"member": "hydroxylated monoclinic HfO₂(-111), with 2.3 terminal OH and 2.3 bridging OH per nm²", "note": "Its own record lists a doubt.", "r²SCAN+rVV10": -3.27, "HSE06-D3(BJ)": -2.85, "rev-vdW-DF2": -2.59, "RPBE": -1.0}, {"member": "hydroxylated α-Al₂O₃(0001), with 15.3 bridging OH per nm²", "note": "Its own record lists a doubt. Its largest rise ends at a product far above its lowest. Its barrier is out of a deeper well, in which a bond has already changed.", "r²SCAN+rVV10": -1.54, "HSE06-D3(BJ)": -1.39, "rev-vdW-DF2": -1.3, "RPBE": -0.22}, {"member": "α-cristobalite SiO₂(101) with 4.9 single silanols per nm²", "r²SCAN+rVV10": -0.74, "CCSD(T) on a cluster": -0.47, "HSE06-D3(BJ)": -0.53, "rev-vdW-DF2": -0.47, "RPBE": 0.29, "ωB97M-V on a cluster": -0.59}, {"member": "β-Si₃N₄(0001) with 6.0 NH₂ and 6.0 NH per nm²", "r²SCAN+rVV10": -1.58, "CCSD(T) on a cluster": -1.33, "HSE06-D3(BJ)": -1.42, "rev-vdW-DF2": -1.35, "RPBE": -0.46, "ωB97M-V on a cluster": -1.43}], "agreement": {"margin": 0.03, "all methods but RPBE and CCSD(T) on a cluster and ωB97M-V on a cluster": {"on_each_member's_sign": {"agree": 4, "disagree": 0}, "on_each_pair's_order": {"agree": 5, "disagree": 0, "too_close_to_tell": 1}}, "all methods": {"on_each_member's_sign": {"agree": 3, "disagree": 1}, "on_each_pair's_order": {"agree": 5, "disagree": 0, "too_close_to_tell": 1}}, "HSE06-D3(BJ) against r²SCAN+rVV10": {"on_each_member's_sign": {"agree": 4, "disagree": 0}, "on_each_pair's_order": {"agree": 5, "disagree": 0, "too_close_to_tell": 1}, "mean_difference": 0.235, "mean_absolute_difference_as_percent_of_the_mean_size": 13.2, "mean_absolute_difference_in_changes_between_members_as_percent_of_their_mean_size": 11.3}, "rev-vdW-DF2 against r²SCAN+rVV10": {"on_each_member's_sign": {"agree": 4, "disagree": 0}, "on_each_pair's_order": {"agree": 6, "disagree": 0}, "mean_difference": 0.355, "mean_absolute_difference_as_percent_of_the_mean_size": 19.9, "mean_absolute_difference_in_changes_between_members_as_percent_of_their_mean_size": 18.1}, "RPBE against r²SCAN+rVV10": {"on_each_member's_sign": {"agree": 3, "disagree": 1}, "on_each_pair's_order": {"agree": 6, "disagree": 0}, "mean_difference": 1.44, "mean_absolute_difference_as_percent_of_the_mean_size": 80.5, "mean_absolute_difference_in_changes_between_members_as_percent_of_their_mean_size": 51.4}, "CCSD(T) on a cluster against r²SCAN+rVV10": {"on_each_member's_sign": {"agree": 2, "disagree": 0}, "on_each_pair's_order": {"agree": 1, "disagree": 0}, "mean_difference": 0.26, "mean_absolute_difference_as_percent_of_the_mean_size": 22.4, "mean_absolute_difference_in_changes_between_members_as_percent_of_their_mean_size": 2.4}, "ωB97M-V on a cluster against r²SCAN+rVV10": {"on_each_member's_sign": {"agree": 2, "disagree": 0}, "on_each_pair's_order": {"agree": 1, "disagree": 0}, "mean_difference": 0.15, "mean_absolute_difference_as_percent_of_the_mean_size": 12.9, "mean_absolute_difference_in_changes_between_members_as_percent_of_their_mean_size": 0.0}}}, {"quantity": "the reaction energy, in eV", "methods_and_checks": [{"for": ["hydroxylated monoclinic HfO₂(-111), with 2.3 terminal OH and 2.3 bridging OH per nm²", "hydroxylated α-Al₂O₃(0001), with 15.3 bridging OH per nm²"], "about": "Plane-wave PAW DFT on slabs in VASP 6.6.1, with no zero-point terms. A learned potential proposed the structures, r²SCAN+rVV10 converged them, and any other method is a single point on those. This sort of step missed our check against measurements. Against 4 measured apparent activation energies, of silanes with silica's OH and of water with Al–CH₃, with zero-point terms added, r²SCAN+rVV10 was off by 0.27 eV on average (31% of their mean size), and too low in 2. On the same structures the error was 0.26 eV (30%) in HSE06-D3(BJ), 0.28 eV (33%) in rev-vdW-DF2, 0.48 eV (56%) in RPBE. Of 5 differences over 0.3 eV between those cases, r²SCAN+rVV10 had the right sign in 3, and was off by 0.45 eV (55%) on average. One reference was measured in supercritical CO₂, and one is our slope through two measured rates. No barrier of a metal precursor, or on a nitride, was checked. As a rough test of energies, one molecule's ligand exchanges in r²SCAN+rVV10 released this share of a whole cycle's measured heat, which includes the film's condensation: 72% for Al₂O₃. These checks, and any counts of repeated searches, are from calculations in our DFT code, another code. On our DFT code's structures for 81 cases, VASP's barriers and energies differed from that code's by a mean 0.016 eV in r²SCAN+rVV10 (1.4% of their mean size), by 0.009 eV or less in HSE06-D3(BJ) and RPBE (under 1%), and by 0.031 eV in rev-vdW-DF2 (3%). In the 38 quickest of 64 cases that were repeated whole, r²SCAN+rVV10's values differed by a median 0.013 eV (1%). But three of those searches ended with another path or site, and had values up to fourfold, or 1.5 eV, apart. RPBE has no dispersion term, so can put a state that dispersion binds, as it does a large adsorbed molecule, far too high. The methods' agreement is therefore also counted without it."}, {"for": ["α-cristobalite SiO₂(101) with 4.9 single silanols per nm²", "β-Si₃N₄(0001) with 6.0 NH₂ and 6.0 NH per nm²"], "about": "Plane-wave PAW DFT on slabs in VASP 6.6.1, with no zero-point terms. A learned potential proposed the structures, r²SCAN+rVV10 converged them, and any other method is a single point on those. This sort of step missed our check against measurements. Against 4 measured apparent activation energies, of silanes with silica's OH and of water with Al–CH₃, with zero-point terms added, r²SCAN+rVV10 was off by 0.27 eV on average (31% of their mean size), and too low in 2. On the same structures the error was 0.26 eV (30%) in HSE06-D3(BJ), 0.28 eV (33%) in rev-vdW-DF2, 0.48 eV (56%) in RPBE. Of 5 differences over 0.3 eV between those cases, r²SCAN+rVV10 had the right sign in 3, and was off by 0.45 eV (55%) on average. One reference was measured in supercritical CO₂, and one is our slope through two measured rates. No barrier of a metal precursor, or on a nitride, was checked. As a rough test of energies, one molecule's ligand exchanges in r²SCAN+rVV10 released this share of a whole cycle's measured heat, which includes the film's condensation: 72% for Al₂O₃. These checks, and any counts of repeated searches, are from calculations in our DFT code, another code. On our DFT code's structures for 81 cases, VASP's barriers and energies differed from that code's by a mean 0.016 eV in r²SCAN+rVV10 (1.4% of their mean size), by 0.009 eV or less in HSE06-D3(BJ) and RPBE (under 1%), and by 0.031 eV in rev-vdW-DF2 (3%). In the 38 quickest of 64 cases that were repeated whole, r²SCAN+rVV10's values differed by a median 0.013 eV (1%). But three of those searches ended with another path or site, and had values up to fourfold, or 1.5 eV, apart. RPBE has no dispersion term, so can put a state that dispersion binds, as it does a large adsorbed molecule, far too high. The methods' agreement is therefore also counted without it. A value “on a cluster” is a hybrid's on the slab, corrected to the named method on a cluster that is cut from it, and so isn't independent of that hybrid's."}], "members": [{"member": "hydroxylated monoclinic HfO₂(-111), with 2.3 terminal OH and 2.3 bridging OH per nm²", "note": "Its own record lists a doubt.", "r²SCAN+rVV10": -1.91, "HSE06-D3(BJ)": -1.85, "rev-vdW-DF2": -1.52, "RPBE": -0.57}, {"member": "hydroxylated α-Al₂O₃(0001), with 15.3 bridging OH per nm²", "note": "Its own record lists a doubt. Its largest rise ends at a product far above its lowest. Its barrier is out of a deeper well, in which a bond has already changed.", "r²SCAN+rVV10": -1.07, "HSE06-D3(BJ)": -0.99, "rev-vdW-DF2": -0.88, "RPBE": 0.06}, {"member": "α-cristobalite SiO₂(101) with 4.9 single silanols per nm²", "r²SCAN+rVV10": -0.17, "CCSD(T) on a cluster": -0.26, "HSE06-D3(BJ)": -0.23, "rev-vdW-DF2": -0.09, "RPBE": 0.15, "ωB97M-V on a cluster": -0.21}, {"member": "β-Si₃N₄(0001) with 6.0 NH₂ and 6.0 NH per nm²", "r²SCAN+rVV10": -0.37, "CCSD(T) on a cluster": -0.48, "HSE06-D3(BJ)": -0.49, "rev-vdW-DF2": -0.36, "RPBE": 0.02, "ωB97M-V on a cluster": -0.46}], "agreement": {"margin": 0.03, "all methods but RPBE and CCSD(T) on a cluster and ωB97M-V on a cluster": {"on_each_member's_sign": {"agree": 4, "disagree": 0}, "on_each_pair's_order": {"agree": 6, "disagree": 0}}, "all methods": {"on_each_member's_sign": {"agree": 1, "disagree": 2, "too_close_to_tell": 1}, "on_each_pair's_order": {"agree": 5, "disagree": 1}}, "HSE06-D3(BJ) against r²SCAN+rVV10": {"on_each_member's_sign": {"agree": 4, "disagree": 0}, "on_each_pair's_order": {"agree": 6, "disagree": 0}, "mean_difference": -0.01, "mean_absolute_difference_as_percent_of_the_mean_size": 9.1, "mean_absolute_difference_in_changes_between_members_as_percent_of_their_mean_size": 12.2}, "rev-vdW-DF2 against r²SCAN+rVV10": {"on_each_member's_sign": {"agree": 4, "disagree": 0}, "on_each_pair's_order": {"agree": 6, "disagree": 0}, "mean_difference": 0.167, "mean_absolute_difference_as_percent_of_the_mean_size": 19.0, "mean_absolute_difference_in_changes_between_members_as_percent_of_their_mean_size": 21.1}, "RPBE against r²SCAN+rVV10": {"on_each_member's_sign": {"agree": 1, "disagree": 2, "too_close_to_tell": 1}, "on_each_pair's_order": {"agree": 5, "disagree": 1}, "mean_difference": 0.795, "mean_absolute_difference_as_percent_of_the_mean_size": 90.3, "mean_absolute_difference_in_changes_between_members_as_percent_of_their_mean_size": 64.2}, "CCSD(T) on a cluster against r²SCAN+rVV10": {"on_each_member's_sign": {"agree": 2, "disagree": 0}, "on_each_pair's_order": {"agree": 1, "disagree": 0}, "mean_difference": -0.1, "mean_absolute_difference_as_percent_of_the_mean_size": 37.0, "mean_absolute_difference_in_changes_between_members_as_percent_of_their_mean_size": 10.0}, "ωB97M-V on a cluster against r²SCAN+rVV10": {"on_each_member's_sign": {"agree": 2, "disagree": 0}, "on_each_pair's_order": {"agree": 1, "disagree": 0}, "mean_difference": -0.065, "mean_absolute_difference_as_percent_of_the_mean_size": 24.1, "mean_absolute_difference_in_changes_between_members_as_percent_of_their_mean_size": 25.0}}}]}